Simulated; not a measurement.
{"formula": "SmAu3Al7", "space_group": "R-3c", "property": "surface energy and work function", "of": {"face": "(0 0 0 1)", "terminations": ["Sm, with 3 Al at 0.62 Å beneath it as cut", "3 Al, with Au3Al at 1.13 Å beneath it as cut"]}, "method": {"name": "r²SCAN on a slab", "program": "our DFT code", "known_error": "In our r²SCAN tests, work functions were 0.2 eV too low on average and up to 0.7 (37 faces of 16 crystals), and five elements' mean surface energies within 21% of measurement; compounds' are untested."}, "notes": ["The surface stress is rough: in our test on one face of a metal, it went from 0.8 to 1.9 N/m with the mesh and the thickness.", "The cut breaks 15.9 Al–Al (2.87 to 2.89 Å), 10.6 Au–Al (2.58 Å), 10.6 Sm–Al (3.30 to 3.38 Å) and 5.3 Sm–Au (3.25 Å) bonds per nm², for the two new faces together.", "The slab's two sides differ, so its energy and stress are their means, and any pair of numbers is in the order of the terminations.", "The slab is bare and stoichiometric. A learned potential (PET-OMat) chose its cut and starting positions, from which r²SCAN relaxed it, with its middle held. A reconstruction may have been missed, and no other thickness was tried.", "The values leave out spin–orbit coupling.", "The remaining notes are on the crystal's structure and ground state.", "Sm is calculated as trivalent, with its 4f electrons held in the core, so their moment and levels are left out. Its PAW file is pslibrary's, regenerated with an added f projector that was set by agreement with VASP.", "The ground state's values with spin–orbit coupling are our DFT code's without it, plus the changes that VASP finds in r²SCAN, since our DFT code can't add it with our PAW files that hold 4f electrons in the core."], "values": {"mean_surface_energy_J_per_m2": 1.64, "work_function_eV": [3.45, 4.37], "mean_tensile_surface_stress_averaged_over_directions_N_per_m": 1.3, "outer_atoms_move_out_from_slab_middle_A": [{"Sm": -0.14}, {"Al": -0.18}]}, "structure": {"cell": {"a": 8.086, "c": 21.027}, "sites": [["Sm", "6b", 0, 0, 0], ["Au", "18e", 0.3235, 0, 0.25], ["Al", "6a", 0, 0, 0.25], ["Al", "36f", 0.01, 0.2045, 0.1371]], "relaxed_in": "r²SCAN", "starting_structure": "a measured one from the Crystallography Open Database", "slab": {"atoms": 44, "thickness_A": 14.0, "surface_cell": {"a": 8.09, "b": 8.09, "gamma": 120.0}}}, "ground_state": {"method": "r²SCAN", "program": "our DFT code", "energy_above_hull_meV_per_atom": 5, "magnetic_order_without_4f_moments": "none"}, "notes_on_the_results": {"notes": ["Another cut of this face gives 1.65 J/m²."]}, "run_times": {"this_property": ["The learned potential PET-OMat, first guess at the structure, which DFT may not use (22 atoms): 10 s on 4 vCPUs (AMD EPYC).", "The learned potential PET-OMat, screening and relaxations of candidate slabs, 4 runs (at most 112 atoms): from 1.7 min (1 face) to 5.7 min (14 faces) on 16 vCPUs, summing to 11 min.", "Our DFT code, r²SCAN relaxation in a fixed cell, 6 runs (cell with vacuum): from 82 s (44 atoms, 25 k-points, 9 steps) to 18 min (88 atoms, 15 k-points, 11 steps) on 16 vCPUs, summing to 32 min.", "Our DFT code, r²SCAN single point, 11 runs: from 42 s (44 atoms, 49 k-points, cell with vacuum) to 6.8 min (88 atoms, 28 k-points, cell with vacuum) on 16 vCPUs, summing to 31 min.", "Together these used 20 vCPU-hours.", "These runs were for 6 cuts of its faces together."]}}